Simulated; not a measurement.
{"formula": "VIr", "space_group": "Cmcm", "property": "Bader charges", "method": {"name": "r²SCAN, with Bader's analysis of the density", "program": "our DFT code", "known_error": "In our tests on over 100 crystals, our DFT code's and VASP's mean charges of an element differed by 0.01 e in the median, and by about 0.3 e at most, in perchlorates, where our DFT code's match a calculation with all the electrons."}, "notes": ["Sites are numbered by element in the order of the structure's list, and are given only where an element's atoms differ by 0.05 e or more.", "A Bader charge is not an oxidation state: in a salt it's usually smaller, and in an alloy it also counts how the atoms share the space.", "Our own script averages the atoms' charges, and gives any maximum of the density on a bond between two like atoms of a non-metal or metalloid to those atoms.", "Electrons between the atoms, as in an electride, count as an atom's unless the density has a maximum there.", "The values leave out spin–orbit coupling."], "caution": "The crystal's structure or ground state is in some doubt; see the notes after the results.", "values": {"mean_charges_e": {"V": 1.18, "Ir": -1.18}, "charges_of_unlike_sites_e": {"V1": 1.05, "V2": 1.31}, "mean_basin_volumes_Å3": {"V": 9.0, "Ir": 18.4}}, "structure": {"cell": {"a": 6.969, "b": 7.753, "c": 4.048}, "sites": [["V", "4c", 0, 0.0918, 0.25], ["V", "4c", 0, 0.6678, 0.25], ["Ir", "8g", 0.2181, 0.3756, 0.25]], "relaxed_in": "r²SCAN", "starting_structure": "a calculated one from the Materials Project"}, "ground_state": {"method": "r²SCAN", "program": "our DFT code", "energy_above_hull_meV_per_atom": 12, "magnetic_order": "none"}, "notes_on_the_results": {"notes": ["The remaining notes are on the crystal's structure and ground state.", "The crystal lies 12 meV per atom above another structure of this formula, a measured one (COD 2310206) in space group Cmmm."]}, "run_times": {"this_property": ["Our DFT code, r²SCAN single point with Bader charges (8 atoms, 768 k-points): 55 s on 4 vCPUs (Intel Xeon)."]}}